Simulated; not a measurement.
{"formula": "NaTlReCl6", "space_group": "P-31c", "property": "effective masses", "method": {"name": "r²SCAN+rVV10 without spin–orbit coupling or phonons, as the bare bands' conductivity masses, averaged over each edge's carriers at 300 K", "program": "The DFT code and BoltzTraP2 26.3.1"}, "notes": ["A carrier's mass is the harmonic mean over directions.", "The distance to the next band is the least at one k-point, among the states within 0.1 eV of the edge.", "The masses are averaged over magnetic domains.", "Spin–orbit coupling on its heavy atoms can change the masses markedly.", "The moments are held in their order, which a real crystal may have lost at 300 K. Another order, even of nearly the same energy, can halve or double a heavy mass.", "The remaining notes are on the crystal's structure and ground state.", "Without a U, the gap in r²SCAN+rVV10 of a compound with moments on an open d shell can be several times too narrow.", "With spin–orbit coupling a gap in r²SCAN+rVV10 is usually too narrow, so it needn't be nearer the real one than the gap without.", "The magnetic orders were compared without spin–orbit coupling, which is strong on Re, and can change which is lowest.", "r²SCAN+rVV10 can choose the wrong magnetic order, or give one to a crystal that really has none."], "caution": "Some of these results are doubtful; see the notes after them.", "structure": {"cell": {"a": 6.817, "c": 12.764}, "sites": [["Na", "2c", "1/3", "2/3", 0.25], ["Tl", "2b", 0, 0, 0], ["Re", "2d", "2/3", "1/3", 0.25], ["Cl", "12i", 0.044, 0.3927, 0.6421]], "relaxed_in": "r²SCAN+rVV10", "starting_structure": "a calculated one from the Alexandria database"}, "values": {"electron_mass_mₑ": 7.3, "electron_masses_by_direction_mₑ": {"in the ab plane": 7.5, "along c": 6.9}, "electron_density_of_states_mass_mₑ": 6.3, "effective_density_of_conduction_states_at_300_K_per_cm3": 4e+20, "distance_to_the_next_conduction_band_of_its_spin_eV": 0.0, "hole_mass_mₑ": 3.8, "hole_masses_by_direction_mₑ": {"in the ab plane": 5.2, "along c": 2.5}, "hole_density_of_states_mass_mₑ": 4.4, "effective_density_of_valence_states_at_300_K_per_cm3": 2.3e+20, "distance_to_the_next_valence_band_of_its_spin_eV": 0.0}, "ground_state": {"method": "r²SCAN+rVV10", "program": "dft", "energy_above_hull_meV_per_atom": 64, "magnetic_order": "antiferromagnetic"}, "notes_on_the_results": {"notes": ["The magnetic cell is twice as large as the crystal's primitive cell. That folds the bands, so the next band can be the same one, brought from another wavevector.", "The remaining notes are on the crystal's structure and ground state.", "The ground state's band edges weren't searched for again with spin–orbit coupling, so its gap with that may be too wide."], "on_the_method": {"known_error": "We have no test on magnets or on bands as narrow as its electrons' and holes', whose masses depend strongly on the functional, and whose real carriers often hop as small polarons."}}, "run_times": {"this_property": ["r²SCAN+rVV10 single point with band energies, 8 runs (36 atoms, 54 k-points, spin-polarised): from 69 s (bands at 1 k-point) to 6.3 min (bands at 160 k-points) on 16 vCPUs, summing to 32 min.", "BoltzTraP2, band interpolation and Boltzmann transport (36 atoms, 24 bands, 344 irreducible k-points): 4 s on 4 vCPUs (AMD EPYC).", "Together these used 8.4 vCPU-hours."]}}